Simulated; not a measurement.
{"subject": "GaN with Si on 1.39% of the N sites (6.1×10²⁰ cm⁻³)", "series": ["Dopants on 1.39% of the N sites of GaN (6.1×10²⁰ cm⁻³)", "Si on N in GaN"], "host": {"name": "GaN", "space_group": "P6_3mc", "conventional_vectors_ang": {"a": [1.592, 2.757, 0.0], "b": [1.592, -2.757, 0.0], "c": [0.0, 0.0, -5.184]}, "about": "Its lattice was relaxed beforehand in our DFT code, with r²SCAN.", "conduction_edge_at": "Γ", "valence_edge_at": "Γ"}, "cell": {"about": "One neutral dopant in a periodic cell with the undoped lattice, so the dopants form an ordered array, all of them substitutional, with no pairs, clusters or compensating defects. It doesn't show whether so much can be dissolved, or how much of it would be active in a real sample. In particular, one neutral dopant can't form a negative DX centre by taking another's electron.", "formula": "Ga72N71Si", "nearest_dopants_apart_ang": 11.0, "vectors_ang": [[0.0, 11.029, 0.0], [-9.552, 5.515, 0.0], [0.0, 0.0, 15.553]]}, "structure": {"method": "r²SCAN in VASP 6.6.1 (our patched build), on a k-mesh of 3×3×3, through Γ, with our own optimiser. PBEsol first relaxed 6 starts with no symmetry in a cell of 72 atoms: the dopant on its site, with its neighbours moved out or in, with a bond broken in either of two ways, and shaken. r²SCAN then relaxed the lowest few there, each with the symmetry that it nearly had, and the best once more with no symmetry and a bond stretched. The lowest, and up to three others that might be lower at this concentration, were then relaxed in this cell. A form with less symmetry is taken only if it's lower by about 0.03 eV. In r²SCAN, a dopant whose valence differs from the replaced atom's began with a moment, and unless one is given lost it, or was lower without it. A hybrid's own relaxation, which wasn't run, might trap a carrier that this leaves free.", "site": "N site, beside 4 Ga", "point_group": "3m", "keeps_the_site's_symmetry": true, "dopant's_move_ang": 0.04, "bonds_ang": ["Ga 2.210", "Ga 2.235", "Ga 2.235", "Ga 2.235"], "moment_bohr_magnetons": 1.0, "the_replaced_atom's_bonds_ang": ["Ga 1.946", "Ga 1.946", "Ga 1.946", "Ga 1.954"], "atoms_near_the_dopant_ang": ["Si 0.000 0.000 0.000", "Ga 0.000 0.000 -2.210", "Ga 0.000 2.085 0.804", "Ga -1.806 -1.042 0.804", "Ga 1.806 -1.043 0.804", "Ga 0.000 0.000 3.242", "N -1.620 2.832 0.040", "N 3.263 -0.013 0.040", "N 1.620 2.832 0.040", "N -1.642 -2.819 0.040", "N -3.263 -0.013 0.040", "N 1.642 -2.819 0.040", "N 0.000 1.899 -2.665", "N -1.645 -0.950 -2.665", "N 1.645 -0.950 -2.665", "N 0.000 1.898 2.732", "N -1.644 -0.949 2.732", "N 1.644 -0.949 2.732", "Ga -1.575 2.759 -1.923", "Ga 3.177 -0.015 -1.923", "Ga 1.575 2.759 -1.923", "Ga -1.602 -2.743 -1.923", "Ga -3.177 -0.015 -1.923", "Ga 1.602 -2.743 -1.923", "Ga 3.162 1.826 0.684", "Ga 0.000 -3.651 0.684", "Ga -3.162 1.826 0.684"]}, "lattice_strain": {"method": "r²SCAN in VASP 6.6.1 (our patched build): the doped cell's stress, less the undoped cell's and corrected for the plane waves' cutoff and the forces left on its atoms, over the host's stiffness. This is the strain that would free the cell, to first order, averaged over the dopant's orientations. It includes the free carriers' own effect. The bands below are at the undoped lattice, and the gap's further change is the undoped host's under this strain, in r²SCAN.", "known_error": "Against measured lattices, for 17 dopants in Si, Ge, diamond, GaAs, GaSb and two oxides, the median error in the strain over the dopants' density was 0.25 Å³, or 9%, with every sign right, which passed our check. In those oxides, Nb's in SrTiO₃ was 1% too large, and Sn's in In₂O₃ 37% too small. It has no layered host.", "mean_linear_strain_percent": 0.347, "by_axis_percent": {"across c": 0.282, "along c": 0.476}, "linear_strain_over_the_dopants'_density_ang3": 5.68, "gap's_further_change_eV": -0.079}, "bands": {"method": "Each method is a self-consistent run in VASP 6.6.1 (our patched build) on the structure above, with a Gaussian smearing of 0.08 eV and no spin–orbit coupling. Our own script unfolds its orbitals by projecting them on the host's Bloch states. A doped cell's band edge is where most of the weight of the host's edge state has gone, so the dopant's own states may lie in the gap beyond it. Where the dopant splits degenerate states, an edge or valley is the mean of those that fold onto one k-point of the cell. Changes are from the same cell with no dopant, and an edge's own shift is against the mean potential at the cores of the host's atoms beyond the dopant's neighbours. A share on an atom is that of the weight within all the atoms' spheres. Carriers count as free where over half of their orbital (or 35%, if that gives a whole number of them) lies on the host's few states nearest the edge, or nearly all on its nearest dozen, and the edge itself holds some. Two filled orbitals that share one such state evenly count as one. The plane waves reach 430 eV, with the PAW files Ga_d_GW, N_GW and Si_GW. Levels are from the doped cell's valence edge, and their ranges are over the k-points that were run. The dopant's own are the states with over a quarter of their weight on it, within the energies that were looked at. For these levels, an edge that isn't well defined is taken as the undoped cell's, aligned by the potential at the cores, or, in a cell with no free carriers or partly filled band, as its lowest empty level, if that is higher.", "known_error": "Which of a dopant's carriers are bound, and its own levels, weren't checked against measurements, and one dopant in a cell can't be a mixture of charge states. Mo on 6.25% of In₂O₃'s In sites has no free electrons here in HSE06, though measured Mo-doped films have 2 to 5×10²⁰ cm⁻³. In our tests on F in ZnO and Al in Si, a cutoff of 620 eV with finer grids moved the meta-GGAs' change of gap, Fermi level and mass by at most 1%. For Al in 54 atoms of Si, a finer k-mesh moved HSE06's by 3%, 1% and under 1%. The array's shape matters. For 147 dopants in two shapes of cell, scaled to one concentration, r²SCAN's change of gap differed by a median of 0.012 eV (28% of it), and for one in ten by over 0.04 eV, or more than its own size. ", "r²SCAN, a meta-GGA": {"k_mesh": "3×3×3, through Γ", "spin": "It was started with a moment, and the array's moments are all parallel. An edge's level is the two spins' mean.", "outcome": "It gives no free carriers to the host's bands. The Fermi level lies in a partly filled band of the dopant's own making.", "moment_bohr_magnetons": {"cell": 1.0, "in_the_dopant's_sphere": 0.18, "in_its_neighbours'": 0.15}, "undoped_gap_eV": 2.326, "conduction_edge": {"shift_eV": 0.064, "weight_kept_percent": 96, "on_the_dopant_percent": 0.5, "minority_spin_over_majority_eV": 0.008}, "valence_edge": {"note": "It isn't well defined, since the dopant spreads its weight over levels that lie well apart.", "split_in_the_majority_spin_between": [{"shift_eV": -0.069, "weight_percent": 74}, {"shift_eV": 0.653, "weight_percent": 17}]}, "valence_band_at_the_level_that_one_hole_for_each_dopant_would_reach": {"slope_over_the_undoped_band's": 0.97, "at_each_pair_of_k_points": [0.97, 0.96], "with_only_the_seven_nearest_put_down_to_the_array": 0.95, "with_the_array's_own_slowing": 0.68, "weight_kept_percent": 67, "on_the_dopant_percent": 0.2, "on_the_replaced_atom_when_undoped_percent": 1.1}, "impurity_bands_in_the_gap": [{"spin": "majority", "mean_eV": 0.59, "range_eV": [0.48, 0.65], "filled_percent": 100, "on_the_dopant_percent": 21, "on_its_neighbours_percent": 25, "can_hold_electrons": 3}, {"spin": "minority", "mean_eV": 0.88, "range_eV": [0.65, 1.05], "filled_percent": 67, "on_the_dopant_percent": 22, "on_its_neighbours_percent": 27, "can_hold_electrons": 3}], "energies_looked_at_eV": [-1.2, 5.9]}, "TASK, a meta-GGA made for band gaps": {"k_mesh": "3×3×3, through Γ", "spin": "It was started with a moment, and the array's moments are all parallel. An edge's level is the two spins' mean.", "outcome": "It gives no free carriers to the host's bands. The Fermi level lies in a partly filled band of the dopant's own making.", "moment_bohr_magnetons": {"cell": 1.0, "in_the_dopant's_sphere": 0.2, "in_its_neighbours'": 0.14}, "undoped_gap_eV": 2.982, "gap_change_eV": 0.129, "conduction_edge": {"shift_eV": 0.064, "weight_kept_percent": 96, "on_the_dopant_percent": 0.4, "minority_spin_over_majority_eV": 0.009}, "valence_edge": {"shift_eV": -0.065, "weight_kept_percent": 74, "on_the_dopant_percent": 0.6, "split_in_the_majority_spin_between": [{"shift_eV": -0.071, "weight_percent": 74}, {"shift_eV": 0.704, "weight_percent": 17}], "minority_spin_over_majority_eV": 0.013}, "valence_band_at_the_level_that_one_hole_for_each_dopant_would_reach": {"slope_over_the_undoped_band's": 0.96, "at_each_pair_of_k_points": [0.96, 0.96], "with_only_the_seven_nearest_put_down_to_the_array": 0.95, "with_the_array's_own_slowing": 0.68, "weight_kept_percent": 67, "on_the_dopant_percent": 0.2, "on_the_replaced_atom_when_undoped_percent": 1.1}, "impurity_bands_in_the_gap": [{"spin": "majority", "mean_eV": 0.69, "range_eV": [0.6, 0.77], "filled_percent": 100, "on_the_dopant_percent": 21, "on_its_neighbours_percent": 24, "can_hold_electrons": 3}, {"spin": "minority", "mean_eV": 1.03, "range_eV": [0.8, 1.19], "filled_percent": 67, "on_the_dopant_percent": 22, "on_its_neighbours_percent": 27, "can_hold_electrons": 3}], "energies_looked_at_eV": [-1.2, 6.6]}, "LAK, a meta-GGA made for gaps and bonding": {"k_mesh": "3×3×3, through Γ", "spin": "It was started with a moment, and the array's moments are all parallel. An edge's level is the two spins' mean.", "outcome": "It gives no free carriers to the host's bands. The Fermi level lies in a partly filled band of the dopant's own making.", "moment_bohr_magnetons": {"cell": 1.0, "in_the_dopant's_sphere": 0.19, "in_its_neighbours'": 0.16}, "undoped_gap_eV": 2.699, "conduction_edge": {"shift_eV": 0.064, "weight_kept_percent": 96, "on_the_dopant_percent": 0.5, "minority_spin_over_majority_eV": 0.009}, "valence_edge": {"note": "It isn't well defined, since the dopant spreads its weight over levels that lie well apart.", "split_in_the_majority_spin_between": [{"shift_eV": -0.068, "weight_percent": 73}, {"shift_eV": 0.647, "weight_percent": 17}]}, "valence_band_at_the_level_that_one_hole_for_each_dopant_would_reach": {"slope_over_the_undoped_band's": 0.97, "at_each_pair_of_k_points": [0.97, 0.96], "with_only_the_seven_nearest_put_down_to_the_array": 0.95, "with_the_array's_own_slowing": 0.68, "weight_kept_percent": 67, "on_the_dopant_percent": 0.2, "on_the_replaced_atom_when_undoped_percent": 1.1}, "impurity_bands_in_the_gap": [{"spin": "majority", "mean_eV": 0.58, "range_eV": [0.49, 0.65], "filled_percent": 100, "on_the_dopant_percent": 22, "on_its_neighbours_percent": 25, "can_hold_electrons": 3}, {"spin": "minority", "mean_eV": 0.7, "range_eV": [0.66, 0.72], "filled_percent": 100, "on_the_dopant_percent": 22, "on_its_neighbours_percent": 26, "can_hold_electrons": 1}, {"spin": "minority", "mean_eV": 1.01, "range_eV": [0.93, 1.07], "filled_percent": 50, "on_the_dopant_percent": 23, "on_its_neighbours_percent": 28, "can_hold_electrons": 2}], "energies_looked_at_eV": [-1.2, 6.3]}, "no_result": {"HSE06": "It wasn't run in this cell."}, "agreement": "The methods agree on the number of free carriers."}, "run_times": ["PBEsol relaxation of a doped cell in VASP, 6 runs (72 atoms): 143 to 478 s each on 8 vCPUs (AMD EPYC, Intel Xeon).", "r²SCAN relaxation of a doped cell in VASP, 5 runs (72 to 144 atoms): 2,050 to 21,365 s each on 32 vCPUs (AMD EPYC, Intel Xeon).", "r²SCAN bands of the doped cell in VASP (144 atoms): 6,941 s on 32 vCPUs (AMD EPYC).", "r²SCAN bands of the undoped cell in VASP (144 atoms): 1,414 s on 32 vCPUs (AMD EPYC).", "TASK bands of the doped cell in VASP (144 atoms): 4,343 s on 32 vCPUs (AMD EPYC).", "TASK bands of the undoped cell in VASP (144 atoms): 2,579 s on 32 vCPUs (AMD EPYC).", "LAK bands of the doped cell in VASP (144 atoms): 5,495 s on 32 vCPUs (Intel Xeon).", "LAK bands of the undoped cell in VASP (144 atoms): 2,395 s on 32 vCPUs (AMD EPYC).", "r²SCAN stress of the doped cell in VASP (144 atoms): 6,126 s on 32 vCPUs (AMD EPYC).", "r²SCAN stress of the undoped cell in VASP (144 atoms): 1,853 s on 32 vCPUs (AMD EPYC)."]}